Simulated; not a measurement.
{"formula": "ZnNiPdF6", "space_group": "P-31c", "property": "magnetic ordering temperature, exchange couplings and magnons", "method": {"name": "r²SCAN+U (U = 2.4 eV on Ni) fit to collinear orders' energies, with a classical Monte Carlo", "program": "The DFT code and UppASD 6.0.2", "known_error": "On oxides and fluorides with a U it was mostly too low, and came within a quarter of the measured ordering temperature for 7 of 9 in our first test but only 1 of 11 in a second, where it gave 0.1 to 2 times the measured one, and it was far too high for a ferromagnetic iodide."}, "notes": ["The couplings are from the energies of collinear orders, with the relaxed crystal held. 12 runs were made, in cells of up to 36 atoms. The k-meshes have 24 to 48 points.", "The Curie–Weiss temperature is much rougher than an ordering temperature, and can have the wrong sign where couplings compete.", "A coupling's neighbours are the number of such pairs that an atom of its first site has, on average.", "With the same couplings, quantum spins S would have mean-field and Curie–Weiss temperatures (S + 1)/S times as large as these classical ones.", "With a U the couplings and magnons may still be too strong. Classical spins order too low, which can hide that in the temperature.", "The remaining notes are on the crystal's structure and ground state.", "r²SCAN+U can choose the wrong magnetic order, or give one to a crystal that really has none."], "caution": "Some of these results are doubtful; see the notes after them.", "structure": {"cell": {"a": 5.217, "c": 9.224}, "sites": [["Zn", "2c", "1/3", "2/3", 0.25], ["Ni", "2d", "2/3", "1/3", 0.25], ["Pd", "2b", 0, 0, 0], ["F", "12i", 0.004, 0.3498, 0.6336]], "relaxed_in": "r²SCAN+U (U = 2.4 eV on Ni)", "starting_structure": "a calculated one from the Alexandria database"}, "values": {"curie_temperature_K": 89, "mean_field_temperature_K": 131, "curie_weiss_temperature_K": -156, "model_keeps_the_order": true, "magnon_bandwidth_meV": 37, "mean_spins_with_what_they_induce_μB": {"Ni": 2.0, "Pd": 2.0}, "chief_couplings": [{"pair": "Ni–Pd", "distance_Å": 3.79, "neighbours": 6, "spins": "opposed", "J_meV": -6.1}, {"pair": "Ni–Pd", "distance_Å": 6.45, "neighbours": 6, "spins": "opposed", "J_meV": -0.07}, {"pair": "Pd–Pd", "distance_Å": 4.61, "neighbours": 2, "spins": "parallel", "J_meV": -0.04}, {"pair": "Pd–Pd", "distance_Å": 5.22, "neighbours": 6, "spins": "parallel", "J_meV": -0.07}, {"pair": "Pd–Pd", "distance_Å": 6.96, "neighbours": 6, "spins": "parallel", "J_meV": -1.04}]}, "ground_state": {"method": "r²SCAN+U", "program": "dft", "energy_above_hull_meV_per_atom": 18, "magnetic_order": "ferrimagnetic"}, "notes_on_the_results": {"notes": ["They are fitted to E = −Σ J e·e over pairs of unit vectors, so a positive J favours parallel spins. There are 7 couplings, out to 7.0 Å, which take in those of longer bonds. Of the couplings, 2 are too small to tell from none, and taken as none. The fit has no separate term for one bond within that reach, at 6.96 Å, so its coupling is either missing or taken in by others. The fit misses the energies by 0.02 meV per spin, where those energies span 37 meV per spin.", "All of one atom's couplings add up to: Ni +37.0, Pd +30.3 meV. In such a sum each counts as positive where it favours this order. In the model, parallel spins lie 37 meV per spin above this order, with the structure held.", "In the model this order is stable against every small turn, so no spiral, canting or other order lies lower.", "The magnons are from linear spin-wave theory without anisotropy, and long waves travel at 11 km/s.", "The remaining notes are on the crystal's structure and ground state.", "The crystal has moments on Pd, which has no U, and in our tests on such compounds the gap in r²SCAN+U was typically a third of HSE06's."]}, "run_times": {"this_property": ["r²SCAN+U single point, 5 runs (18 atoms, 48 k-points, spin-polarised): 12 to 22 s each on 4 vCPUs (AMD EPYC), summing to 79 s.", "r²SCAN+U single point, 7 runs (36 atoms, 24 k-points, spin-polarised): 7 to 23 s each on 16 vCPUs (AMD EPYC), summing to 1.7 min.", "UppASD, classical Heisenberg Monte Carlo temperature scan with the model's ground state and spin waves (4 spins and 38 couplings per cell, supercells of some thousands of spins): 21 s on 16 vCPUs (AMD EPYC).", "Together these used 38 vCPU-minutes."]}}